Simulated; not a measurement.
{"material": "amorphous Sn₇₂Al₂₈ oxide", "family": "amorphous oxide semiconductors", "design": {"base": "Sn", "second": "Al", "second_percent": 28, "third": null, "third_percent": 0, "fourth": null, "fourth_percent": 0}, "nominal_atomic_percent": {"Al": 9.79, "O": 65.03, "Sn": 25.17}, "method": "One cell of this glass, which learned potentials quenched from the melt and DFT then relaxed. One cell's values scatter about the glass's. Springs kept the hot anions from pairing. So fast a quench leaves more disorder than a real glass has, and the composition may really crystallise or unmix. VASP then calculated the cells in r²SCAN+rVV10 at one k-point, without spin. A learned potential proposes how the ions follow a strain or a field, and directions in which it slides are pinned. That can leave one cell's modulus a fifth too high. The moduli are Voigt's averages, an upper bound. Neighbours are counted within 1.32 times the cation's usual distance to its three nearest anions, and their means are over the cations. The mean bond length averages each kind of bond's median. The formation energy is from the elements' crystals and molecules, with no correction. The electrons' responses are plain r²SCAN's. The spectrum is of independent electrons on a finer mesh, with the empty bands raised by HSE06's shift. Tauc's line is fitted where α is 30,000 to 200,000 per cm, and no gap is given where it ends well below the cells' lowest transitions. The index is at 633 nm, from ε∞ in a finite field, with that spectrum's dispersion.", "check_against_measurements": {"summary": "Against measurements on dense films and bulk glasses of oxides and oxynitrides, this method's mean error, and its root-mean-square error in a change, were: density 1% low and 5% (45 cases); Young's modulus 18% low and 21% (29 cases); index 1% high and 3% (34 cases); dielectric constant κ 3% low and 37% (76 cases); Tauc gap 13% low and 23% (31 cases, and 1 with no value). Over amorphous materials of all sorts, they were 1% high and 2% for 50 bond lengths, and 1% high and 13% for 53 coordination numbers. No formation energy or thermal conductivity was compared.", "properties": {"density": {"bar": "met", "least_change_taken_as_resolved": "12%"}, "Young's modulus": {"bar": "missed, with an error in a change of 21% (23% among films), against a bar of 11% and 64% for predicting no change", "least_change_taken_as_resolved": "26%"}, "refractive index": {"bar": "missed, with an error in a change of 4.1% among films, against a bar of 3.5% and 19% for predicting no change", "least_change_taken_as_resolved": "7%"}, "dielectric constant κ": {"bar": "missed, with an error in a change of 37% (45% among films), against a bar of 15% and 90% for predicting no change", "least_change_taken_as_resolved": "57%"}, "mean bond length": {"bar": "missed, with an error in a change of 2.7% among films, against a bar of 2% and 22% for predicting no change", "least_change_taken_as_resolved": "4%"}, "mean coordination number": {"bar": "missed, with an error in a change of 13% (15% among films), against a bar of 10% and 69% for predicting no change", "least_change_taken_as_resolved": "17%"}}}, "atoms_in_the_cell": {"Al": 10, "O": 65, "Sn": 25}, "density_g_per_cm3": 6.1, "youngs_modulus_gpa": 167.932, "mean_coordination": 5.743, "mean_bond_length_angstrom": 2.014, "formation_energy_ev_per_atom": -2.122, "bulk_modulus_gpa": 142.596, "shear_modulus_gpa": 64.405, "failures": [], "structure_from_the_learned_potential": {"cubic_cell_side_angstrom": 10.526, "positions_angstrom": {"Al": [[6.702, 0.939, 0.616], [3.886, 2.895, 10.458], [9.772, 0.929, 0.416], [1.351, 7.843, 3.361], [5.026, 9.813, 6.077], [1.415, 6.299, 9.229], [9.165, 6.979, 3.221], [10.222, 10.343, 8.029], [3.909, 7.397, 8.401], [0.902, 8.18, 6.659]], "O": [[10.339, 6.459, 6.458], [4.853, 6.755, 4.226], [7.834, 7.561, 7.447], [2.179, 2.862, 0.512], [9.865, 9.155, 6.61], [3.613, 10.261, 4.827], [0.047, 1.468, 1.967], [7.177, 5.219, 6.178], [3.043, 4.278, 2.691], [6.653, 9.829, 7.108], [0.445, 3.371, 4.457], [3.1, 6.746, 9.969], [9.55, 9.906, 1.261], [3.683, 9.004, 9.258], [10.175, 8.46, 3.515], [5.624, 7.148, 9.062], [4.082, 5.792, 7.432], [1.764, 4.515, 8.399], [9.331, 3.832, 7.082], [7.49, 7.785, 0.088], [1.686, 9.597, 2.693], [1.274, 5.353, 0.33], [2.424, 7.303, 2.011], [4.147, 0.391, 7.252], [6.246, 4.156, 3.596], [1.964, 7.253, 7.768], [4.82, 4.131, 5.646], [9.956, 6.273, 9.211], [3.333, 2.378, 8.812], [2.339, 5.159, 5.511], [4.975, 1.412, 2.733], [8.184, 1.462, 10.258], [0.501, 6.245, 3.419], [4.317, 9.026, 1.872], [9.148, 1.171, 7.4], [4.555, 4.478, 0.028], [5.229, 1.8, 0.02], [1.107, 2.126, 7.17], [8.261, 7.363, 4.902], [6.823, 10.123, 1.857], [0.33, 0.845, 9.53], [6.192, 9.511, 4.677], [3.07, 2.476, 5.678], [0.952, 8.203, 10.108], [4.395, 8.256, 6.765], [9.608, 6.82, 1.431], [10.041, 3.92, 2.006], [7.51, 1.899, 2.156], [9.946, 3.348, 9.784], [1.894, 7.904, 5.108], [2.998, 0.219, 0.515], [7.614, 4.814, 8.964], [8.693, 5.277, 3.853], [7.34, 7.157, 2.728], [7.759, 4.693, 0.972], [1.413, 9.884, 7.379], [6.603, 2.536, 7.766], [8.298, 2.67, 4.761], [8.574, 0.004, 4.323], [9.001, 9.449, 9.105], [0.576, 0.707, 4.931], [6.097, 10.158, 9.88], [5.203, 6.511, 1.266], [2.56, 1.835, 3.277], [5.778, 1.726, 5.067]], "Sn": [[4.273, 0.375, 9.262], [2.343, 0.665, 6.161], [1.246, 2.67, 9.147], [3.43, 0.104, 2.737], [6.139, 8.262, 1.672], [9.997, 2.191, 5.844], [2.673, 8.704, 0.465], [6.971, 8.717, 8.799], [8.341, 2.713, 8.644], [10.319, 10.393, 3.205], [6.763, 0.66, 3.635], [6.297, 5.641, 10.297], [8.102, 3.683, 2.794], [3.553, 6.802, 5.687], [3.2, 4.017, 7.012], [6.678, 3.287, 5.952], [3.233, 5.671, 1.182], [6.706, 6.094, 4.386], [4.271, 2.952, 4.018], [8.036, 9.065, 5.802], [9.768, 5.083, 0.395], [0.391, 5.243, 5.039], [8.698, 5.801, 7.496], [9.566, 8.271, 0.096], [1.289, 3.06, 2.397]]}}, "structure_relaxed_by_dft": {"cubic_cell_side_angstrom": 10.52, "positions_angstrom": {"Al": [[6.704, 0.939, 0.617], [3.895, 2.896, 10.445], [9.767, 0.921, 0.411], [1.355, 7.839, 3.365], [5.022, 9.813, 6.069], [1.412, 6.302, 9.222], [9.172, 6.97, 3.226], [10.215, 10.334, 8.027], [3.904, 7.393, 8.396], [0.898, 8.172, 6.655]], "O": [[10.337, 6.455, 6.462], [4.858, 6.762, 4.234], [7.827, 7.555, 7.446], [2.189, 2.866, 0.508], [9.858, 9.147, 6.608], [3.614, 10.26, 4.824], [0.052, 1.464, 1.954], [7.174, 5.212, 6.172], [3.045, 4.281, 2.689], [6.643, 9.822, 7.101], [0.445, 3.36, 4.45], [3.093, 6.743, 9.961], [9.544, 9.893, 1.255], [3.68, 8.999, 9.257], [10.168, 8.455, 3.511], [5.616, 7.148, 9.057], [4.09, 5.786, 7.431], [1.756, 4.52, 8.384], [9.332, 3.828, 7.07], [7.483, 7.77, 0.085], [1.686, 9.592, 2.7], [1.271, 5.344, 0.325], [2.424, 7.3, 2.016], [4.142, 0.392, 7.251], [6.238, 4.161, 3.578], [1.968, 7.251, 7.762], [4.82, 4.134, 5.637], [9.947, 6.28, 9.209], [3.335, 2.385, 8.798], [2.333, 5.154, 5.508], [4.972, 1.421, 2.734], [8.184, 1.463, 10.252], [0.506, 6.24, 3.431], [4.319, 9.024, 1.868], [9.134, 1.167, 7.394], [4.557, 4.481, 0.018], [5.233, 1.799, 0.023], [1.093, 2.121, 7.165], [8.267, 7.349, 4.907], [6.818, 10.118, 1.857], [0.329, 0.847, 9.522], [6.188, 9.503, 4.667], [3.064, 2.475, 5.68], [0.951, 8.188, 10.112], [4.392, 8.254, 6.761], [9.601, 6.81, 1.437], [10.03, 3.914, 2.001], [7.51, 1.892, 2.151], [9.941, 3.351, 9.775], [1.893, 7.902, 5.109], [2.99, 0.223, 0.515], [7.61, 4.811, 8.958], [8.696, 5.268, 3.851], [7.342, 7.16, 2.734], [7.745, 4.696, 0.969], [1.406, 9.877, 7.381], [6.592, 2.538, 7.768], [8.289, 2.667, 4.758], [8.576, 0.016, 4.326], [8.996, 9.445, 9.103], [0.576, 0.698, 4.925], [6.098, 10.154, 9.874], [5.198, 6.509, 1.271], [2.55, 1.834, 3.273], [5.774, 1.714, 5.074]], "Sn": [[4.274, 0.373, 9.259], [2.339, 0.662, 6.161], [1.245, 2.676, 9.139], [3.431, 0.106, 2.738], [6.138, 8.256, 1.681], [9.986, 2.177, 5.832], [2.672, 8.701, 0.468], [6.966, 8.712, 8.792], [8.338, 2.711, 8.635], [10.314, 10.386, 3.195], [6.761, 0.662, 3.637], [6.293, 5.646, 10.293], [8.09, 3.68, 2.785], [3.548, 6.797, 5.687], [3.204, 4.014, 7.01], [6.668, 3.281, 5.947], [3.225, 5.668, 1.176], [6.707, 6.086, 4.381], [4.26, 2.95, 4.016], [8.029, 9.058, 5.794], [9.759, 5.08, 0.395], [0.379, 5.226, 5.045], [8.692, 5.798, 7.487], [9.556, 8.256, 0.094], [1.287, 3.065, 2.392]]}}, "run_times": ["melt and quench on the learned potential PET-MAD-S 1.6 (with VASP's single points, to correct its pressure), 6 runs (100 to 103 atoms): 1,968 to 4,267 s each on 16 vCPUs (AMD EPYC, Intel Xeon).", "r²SCAN+rVV10 relaxation in VASP, 6 runs (100 to 103 atoms): 358 to 542 s each on 16 vCPUs (AMD EPYC, Intel Xeon).", "r²SCAN response to a field in VASP, 4 runs (100 to 103 atoms): 1,446 to 2,683 s each on 16 vCPUs (AMD EPYC).", "r²SCAN+rVV10 force constants in VASP, 4 runs (100 to 103 atoms): 661 to 1,090 s each on 16 vCPUs (AMD EPYC, Intel Xeon).", "r²SCAN+rVV10 elastic constants in VASP, 6 runs (100 to 103 atoms): 865 to 1,178 s each on 16 vCPUs (AMD EPYC, Intel Xeon).", "HSE06 levels in VASP, 4 runs (100 to 103 atoms): 151 to 335 s each on 16 vCPUs (AMD EPYC, Intel Xeon).", "r²SCAN optical spectrum in VASP, 4 runs (100 to 103 atoms): 1,226 to 2,504 s each on 16 vCPUs (AMD EPYC, Intel Xeon)."]}